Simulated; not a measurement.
{"formula": "ZnP2S6", "space_group": "C2/c", "property": "point defect", "of": {"defect": "F on S's site", "site": ["S", "8f", 0.1067, 0.0864, 0.5923]}, "method": {"name": "HSE06 supercell at one k-point, with the atoms held where r²SCAN left them after a search in PBEsol, and corrected for its size", "program": "VASP 6.6.1, with our DFT code for the band gap and the permittivities, and pydefect 0.10.1 for the correction"}, "notes": ["Only the nearest neighbours are listed, so longer bonds may be left out.", "The remaining notes are on the crystal's structure and ground state.", "The gap in r²SCAN is typically 20 to 30% too narrow, by our tests."], "caution": "Some of these results are doubtful; see the notes after them.", "values": {"host_band_gap_eV": 3.04, "stable_charges": [1, -1], "transition_levels": [{"charges": "+1/-1", "above_valence_band_eV": 1.86, "below_conduction_band_eV": 1.18}]}, "structure": {"cell": {"a": 12.508, "b": 12.54, "c": 5.671, "beta": 116.63}, "sites": [["Zn", "4e", 0, 0.2132, 0.25], ["P", "8f", 0.219, 0.4152, 0.3005], ["S", "8f", 0.1067, 0.0864, 0.5923], ["S", "8f", 0.1299, 0.2854, 0.1034], ["S", "8f", 0.1515, 0.44, 0.5793]], "relaxed_in": "r²SCAN", "starting_structure": "a calculated one from the Alexandria database"}, "ground_state": {"method": "r²SCAN", "program": "our DFT code", "energy_above_hull_meV_per_atom": 45, "magnetic_order": "none"}, "notes_on_the_results": {"notes": ["Charges from +1 to −1 were calculated, in a supercell of 54 atoms whose images lie 11.2 Å apart. There, at one mean-value k-point, away from Γ, VASP relaxed 13 defect structures with PBEsol, and then, with r²SCAN, the best at each charge that the defect held. A relaxation stops, often at its first step in the second functional, once it is predicted to gain under 4 meV more in the first or 8 meV in the second, and that gain is counted. One that runs out of steps may have up to 50 meV left. The size correction (after Kumagai and Oba) uses a static permittivity of 7.5 to 10.8 by axis. Of three sites it is on the one that is lowest at a charge of +1, by 0.11 and 0.40 eV in PBEsol. Its other charges were started only there, and on another site its levels may differ.", "VASP then ran HSE06 on three of the defect's structures and on the perfect cell, with the atoms held. Those are the states that were stable in r²SCAN or might become so, and the hybrid hasn't tested any other charge. The valence-band top is the perfect cell's highest level, moved by r²SCAN's step from its k-point to the true top, and the gap of 3.0 eV is HSE06's by our DFT code.", "As the Fermi level rises through the gap, the defect's charge goes from +1 to −1. (+1/−1) lies 1.86 eV above the valence-band top and 1.18 eV below the conduction-band bottom. It takes more than one electron at once (negative U), and there the charge 0 lies 0.29 eV higher.", "Counting from the valence-band top, the study from r²SCAN's energies, in the same gap, has (+1/−1) at 1.80 eV.", "At a charge of +1, it has 1 P at 1.57 Å, where S had 1 P at 1.98 Å and 1 Zn at 2.40 Å (of which 1 Zn is now 3.61 Å away), and lies 0.7 Å off the site, and one Zn atom has moved 0.9 Å away from the defect's site. At a charge of −1, it has 1 Zn at 1.87 Å, where S had 1 P at 1.98 Å and 1 Zn at 2.40 Å (of which 1 P is now 2.68 Å away), and lies 1.0 Å off the site.", "HSE06 often makes so wide a gap too narrow, by a few tenths of an eV or, in the widest, by over 2 eV, so levels may lie further from one edge or both than is given, and one just inside the true gap may be missed."], "on_the_method": {"known_error": "Twenty donors' levels were 0.13 eV from measured ones on average, but the eight deeper than 0.1 eV were 0.3 off and the worst 1.2."}}, "run_times": {"this_property": ["Our DFT code, r²SCAN single point (18 atoms, 24 k-points): 16 s on 4 vCPUs (Intel Xeon).", "Our DFT code, HSE06 single point with band energies (18 atoms, 24 k-points, bands at 3 k-points): 69 s on 16 vCPUs (AMD EPYC).", "Our DFT code, r²SCAN single point with band energies (18 atoms, 45 k-points, bands at 4 k-points): 18 s on 4 vCPUs (Intel Xeon).", "Our DFT code, r²SCAN DFPT Γ-point phonons, permittivity and Born charges with their ground state (18 atoms, 45 k-points, further k-points of its own for the field's response): 35 s on 16 vCPUs (AMD EPYC).", "pydefect, finite-size charge corrections, 14 runs: 1 to 3 s each on 4 vCPUs (AMD EPYC), summing to 29 s.", "Its runs, timed or not, include those on the perfect crystal, and the semilocal search for the defect's structures."]}}